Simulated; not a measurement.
{"formula": "Sr2Pt3Zn4", "space_group": "Cmce", "property": "Bader charges", "method": {"name": "r²SCAN, with Bader's analysis of the density", "program": "our DFT code", "known_error": "In our tests on over 100 crystals, our DFT code's and VASP's mean charges of an element differed by 0.01 e in the median, and by about 0.3 e at most, in perchlorates, where our DFT code's match a calculation with all the electrons."}, "notes": ["Sites are numbered by element in the order of the structure's list, and are given only where an element's atoms differ by 0.05 e or more.", "A Bader charge is not an oxidation state: in a salt it's usually smaller, and in an alloy it also counts how the atoms share the space.", "Our own script averages the atoms' charges, and gives any maximum of the density on a bond between two like atoms of a non-metal or metalloid to those atoms.", "Electrons between the atoms, as in an electride, count as an atom's unless the density has a maximum there.", "The values leave out spin–orbit coupling."], "structure": {"cell": {"a": 5.761, "b": 15.281, "c": 7.829}, "sites": [["Sr", "8f", 0, 0.1149, 0.4067], ["Pt", "4a", 0, 0, 0], ["Pt", "8e", 0.25, 0.2743, 0.25], ["Zn", "8e", 0.25, 0.4432, 0.25], ["Zn", "8f", 0, 0.1831, 0.013]], "relaxed_in": "r²SCAN", "starting_structure": "a calculated one from the Alexandria database"}, "values": {"mean_charges_e": {"Sr": 1.36, "Pt": -1.17, "Zn": 0.2}, "charges_of_unlike_sites_e": {"Pt1": -1.43, "Pt2": -1.04, "Zn1": 0.11, "Zn2": 0.29}, "mean_basin_volumes_Å3": {"Sr": 17.6, "Pt": 25.1, "Zn": 15.5}}, "ground_state": {"method": "r²SCAN", "program": "our DFT code", "energy_above_hull_meV_per_atom": 69, "magnetic_order": "none"}, "run_times": {"this_property": ["Our DFT code, r²SCAN single point with Bader charges (18 atoms, 300 k-points): 36 s on 16 vCPUs (Intel Xeon)."]}}